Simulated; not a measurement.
{"formula": "YIr", "space_group": "Pm-3m", "property": "relaxed structure and ground state", "method": {"name": "PBEsol", "program": "dft", "in_general": "The crystal is relaxed with density functional theory in a plane-wave PAW code, using PBEsol, a GGA functional, with spin. DFT starts from a learned potential's guess (PET-MAD or PET-OMat) where that lies near the starting structure, and from the starting structure too where the guess goes far. A few collinear magnetic orders are tried wherever a moment survives, and the relaxation keeps the starting symmetry unless such an order lowers it. All this is at 0 K, for perfectly ordered crystals, without zero-point energy, spin–orbit coupling, a Hubbard U or long-range dispersion forces."}, "structure": {"cell": {"a": 3.385}, "sites": [["Y", "1a", 0, 0, 0], ["Ir", "1b", 0.5, 0.5, 0.5]], "relaxed_in": "PBEsol", "starting_structure": "a measured one from the Crystallography Open Database", "before_relaxation": {"space_group": "Pm-3m", "cell": {"a": 3.4}, "sites": [["Y", "1a", 0, 0, 0], ["Ir", "1b", 0.5, 0.5, 0.5]]}}, "values": {"volume_Å3_per_atom": 19.39, "density_g_per_cm3": 12.04, "formation_energy_eV_per_atom": -0.749, "band_gap_eV": 0.0, "magnetic_order": "none"}, "measured": ["Measured at an unlisted temperature: a = 3.400 Å (Zeitschrift für Metallkunde 80, 192, 1989; COD 1523282). The relaxed volume is 1.3% smaller."], "notes_on_the_results": {"notes": ["Relaxed YIr: space group Pm-3m, 2 atoms in the primitive cell, 19.39 Å³ per atom, 12.04 g/cm³", "Neighbours: Y has 8 Ir at 2.93 Å and 6 Y at 3.39 Å. Ir has 8 Y at 2.93 Å and 6 Ir at 3.39 Å.", "Formation energy: −0.749 eV per atom, from hcp Y (space group P6_3/mmc) and fcc Ir (space group Fm-3m).", "Magnetism: no moments. No lower state came from starting with parallel spins. The first, coarse run had moments, which died in the relaxation.", "Band gap (PBEsol): none, so it is a metal. The density of states at the Fermi level, averaged over about 0.1 eV, is 0.44 per eV per atom."]}, "run_times": {"this_calculation": ["PBEsol single point, 4 runs (2 atoms): from 4 s to 6 s (both of those: 1,372 k-points, spin-polarised, light settings) on 4 vCPUs (Intel Xeon), summing to 20 s.", "PBEsol relaxation, 3 runs (2 atoms): from 9 s (5,488 k-points, 4 steps) to 13 s (2,916 k-points, spin-polarised, 5 steps) on 4 vCPUs (Intel Xeon), summing to 33 s.", "PBEsol single point with band energies (2 atoms, 1,024 k-points, bands at 190 k-points): 4 s on 4 vCPUs (Intel Xeon).", "Together these used 3.8 vCPU-minutes."]}}